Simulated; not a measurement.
{"material": "amorphous SiO₂/largely crystalline HfO₂ with an oxide layer of 50% Sn and 50% Te", "family": "dipole layers between amorphous silica and largely crystalline hafnia", "design": {"dopant": "Sn", "codopant": "Te", "share": 50}, "added_cations_1e14_per_cm2": {"Sn": 3.63, "Te": 3.63}, "method": "Learned potentials made this structure. NEP89 quenched the two films, and PET-MAD relaxed them, and then, with every mass set to 25 u, melted the middle of the stack at 5000 K, held it at 3200 K for 4.5 ps, cooled it to 1400 K in 9 ps and then to 100 K, and relaxed it. r²SCAN at 500 eV (PAW, Γ point, dipole correction) then relaxed it for up to 12 steps, towards 0.12 eV/Å. Atoms tagged 0 stayed where the potentials put them, and those tagged 2 moved as one body. The undoped stacks' and crystalline oxides' values were calculated beforehand in the DFT code, with the same PAW files. A threshold shift is the vacuum step of a blank, which is the same stack with a layer of HfO₂, less this stack's.", "check_against_measurements": "This method missed its check: for six elements, differences between mean shifts were 0.32 V off, where 0.25 was allowed and predicting no change gives 0.44. That supports a large change's direction, and not its size. The other quantities are unchecked. No measured shift was compared for Sn. No measured shift was compared for Te.", "limits": "There is no silicon channel, gate metal or fixed charge, and the layer was put at the interface by hand. The potentials have no explicit long-range electrostatics. PET-MAD's energies favour large dipoles more than r²SCAN's do, so it probably exaggerates differences between layers. The slab's free faces can set its gap. The melt's height is fixed by an assumed volume for each oxide, which the added thickness mostly repeats.", "note": "This is one small glass. Its step scatters from glass to glass by 0.6 to 1.2 V, depending on the layer, so only the mean of many is a prediction. A state's shares are as the DFT code divides it among the atoms, and another division would give other shares.", "zero_of_the_shifts": "The blank only adds HfO₂ to HfO₂, which should shift nothing, yet its vacuum step lies 0.26 ± 0.05 V from that of the stack with no layer, for an unknown cause. So the zero of these shifts is unsure by about that much, and those from the blank were mostly more negative than the measured ones.", "threshold_shift_of_all_cells_V": {"mean": -0.39, "standard_error": 0.078, "cells": 126, "mean_from_the_stack_with_no_layer": -0.134}, "r2SCAN": {"vacuum_step_hafnia_less_silica_eV": 0.092, "slab_gap_eV": 1.839, "highest_filled_state_shares": {"O": 0.94, "Si": 0.0, "Hf": 0.06, "Te": 0.0, "Sn": 0.0}, "lowest_empty_state_shares": {"O": 0.59, "Si": 0.05, "Hf": 0.0, "Te": 0.01, "Sn": 0.34}, "threshold_shift_V": -1.008, "largest_force_left_eV_per_angstrom": 0.096, "dopants": {"Sn": {"effective_coordination_number": 4.58, "oxygen_bond_angstrom": 1.998, "share_of_its_oxygens_on_Si": 0.58, "share_of_its_oxygens_on_Hf": 0.32}, "Te": {"effective_coordination_number": 3.34, "oxygen_bond_angstrom": 1.924, "share_of_its_oxygens_on_Si": 0.17, "share_of_its_oxygens_on_Hf": 0.5}}, "Si_O_Si_bridges": 41, "oxygens_on_one_Si": 14, "O_O_bonds": 0}, "structure_from_the_learned_potentials": {"cell_angstrom": [10.5, 10.5, 30.0], "elements": "O O O O O O O O O O Si O O Si O Si O Si Si Si O O Si O Si Si O O O O O O O O O Si Si Si Si O O O O Si Si Si Si O O O O O O Si O Si Si Si O Si Si O O O Si O O O O O O O O O Hf O O Hf O O O O Hf Hf O Hf Hf O O O O O O O Hf Hf Hf O O O Hf O O O O Hf O O O O O Hf Hf O O O O Hf O O O Hf Hf O O Hf Hf O O O Hf O Hf O O Hf Hf O Hf O Hf O O O O O O O O O O Te O Te Te O Sn O O O Te O Sn Sn O O Sn O", "tags": "111111010110011001101100110001111110100000001100101011010100010101000000212212122222111121121111122112211112221212222211212122112222211111212211111111111111111111111111", "positions_angstrom": [[1.584, 9.276, 18.552], [4.147, 6.635, 12.849], [9.627, 9.787, 11.05], [1.275, 0.487, 10.139], [10.156, 4.61, 10.65], [9.933, 2.279, 14.164], [4.453, 9.65, 6.89], [8.036, 0.24, 14.327], [8.537, 1.467, 6.441], [8.659, 6.612, 11.263], [3.557, 5.46, 11.873], [7.376, 3.233, 5.128], [0.946, 4.693, 7.13], [3.504, 2.732, 12.858], [5.765, 0.053, 10.677], [6.876, 3.673, 9.051], [5.668, 2.308, 6.653], [7.418, 9.203, 14.284], [1.599, 2.048, 10.4], [7.638, 4.477, 6.169], [7.535, 4.649, 10.112], [6.954, 2.113, 9.548], [7.037, 1.801, 5.913], [3.736, 7.984, 8.948], [9.671, 0.746, 14.513], [10.363, 10.245, 9.682], [4.227, 7.091, 6.542], [0.634, 2.072, 6.721], [2.06, 8.692, 7.023], [0.209, 7.694, 12.641], [4.233, 4.068, 12.364], [3.996, 5.785, 10.359], [8.484, 8.512, 13.223], [0.809, 2.725, 11.61], [5.59, 4.051, 14.882], [10.15, 5.696, 7.153], [6.36, 5.503, 15.023], [1.544, 3.213, 7.459], [5.978, 0.838, 9.3], [6.539, 0.26, 5.536], [0.088, 8.867, 8.855], [5.784, 6.479, 8.518], [7.687, 3.846, 7.667], [4.573, 2.698, 7.779], [4.94, 8.02, 12.478], [4.813, 7.014, 9.705], [0.469, 8.68, 7.273], [9.09, 5.178, 6.028], [5.539, 7.766, 10.967], [5.279, 3.87, 8.693], [3.654, 9.058, 12.329], [10.352, 9.984, 6.498], [3.085, 1.918, 11.273], [9.925, 9.084, 12.516], [9.738, 0.863, 8.628], [0.586, 4.321, 11.892], [5.798, 6.813, 6.911], [8.934, 5.509, 10.148], [4.536, 1.378, 8.735], [9.944, 0.983, 7.027], [3.575, 8.362, 7.36], [7.282, 5.892, 13.78], [6.461, 5.6, 6.082], [2.3, 2.843, 13.851], [6.073, 9.755, 6.753], [4.596, 1.577, 13.226], [9.519, 5.755, 8.647], [6.605, 8.215, 6.601], [3.15, 3.108, 7.118], [6.627, 10.364, 8.168], [1.504, 2.949, 9.047], [10.481, 7.232, 6.756], [4.598, 1.317, 23.055], [6.451, 5.372, 21.288], [1.096, 8.038, 24.444], [1.093, 9.292, 22.861], [4.314, 1.857, 16.104], [6.344, 5.453, 23.344], [5.141, 6.514, 15.369], [1.098, 6.566, 23.057], [6.344, 4.079, 24.814], [8.092, 9.294, 22.861], [9.845, 5.455, 23.344], [4.597, 2.786, 24.446], [9.595, 6.361, 15.259], [0.752, 2.169, 20.814], [10.182, 1.668, 17.756], [2.824, 2.418, 20.877], [8.095, 6.569, 23.054], [1.319, 1.407, 18.914], [5.762, 6.264, 18.958], [1.098, 4.041, 22.864], [8.745, 0.331, 18.159], [8.11, 7.925, 18.648], [6.002, 4.259, 18.567], [1.3, 9.399, 20.605], [0.816, 3.517, 15.092], [2.847, 1.639, 24.872], [2.845, 4.08, 24.823], [1.18, 6.356, 18.387], [8.405, 3.641, 20.731], [9.84, 1.64, 24.871], [2.847, 6.89, 24.872], [6.574, 2.95, 20.121], [6.116, 7.864, 20.962], [4.784, 2.36, 21.021], [7.195, 5.388, 16.464], [6.345, 9.33, 24.82], [8.096, 1.322, 23.046], [4.595, 6.569, 23.053], [5.864, 0.565, 21.201], [9.843, 0.204, 23.345], [4.835, 9.376, 20.687], [6.344, 6.888, 24.871], [9.845, 6.89, 24.87], [4.601, 9.293, 22.859], [4.592, 4.041, 22.863], [2.845, 0.204, 23.344], [3.009, 10.33, 21.227], [10.462, 0.257, 21.046], [1.094, 1.317, 23.061], [4.594, 6.235, 20.633], [4.597, 8.038, 24.444], [7.936, 4.953, 19.038], [2.846, 9.331, 24.813], [8.095, 2.788, 24.44], [2.679, 3.109, 18.592], [9.54, 2.682, 19.365], [8.095, 4.046, 22.858], [6.35, 1.637, 24.869], [8.094, 8.039, 24.445], [9.844, 4.082, 24.816], [6.348, 0.201, 23.344], [2.746, 5.634, 21.284], [3.982, 4.433, 17.46], [0.961, 5.898, 20.408], [7.595, 6.726, 20.117], [10.351, 4.708, 13.277], [1.095, 2.79, 24.448], [4.378, 4.151, 19.853], [2.846, 5.452, 23.349], [9.84, 9.331, 24.817], [9.521, 5.471, 21.059], [3.521, 7.898, 20.24], [1.263, 4.019, 19.617], [6.137, 0.255, 16.591], [6.654, 2.883, 17.217], [4.323, 1.658, 18.829], [10.477, 10.254, 13.476], [5.976, 8.843, 13.476], [1.85, 5.243, 15.284], [9.075, 5.54, 16.885], [2.939, 7.655, 16.712], [6.114, 2.26, 15.547], [4.412, 0.29, 17.464], [0.316, 7.743, 20.596], [9.176, 6.422, 13.234], [5.553, 9.634, 18.697], [7.476, 8.6, 15.773], [10.219, 0.555, 16.01], [1.174, 7.938, 17.337], [9.598, 3.759, 16.462], [4.236, 0.292, 11.799], [7.46, 9.489, 17.628], [1.501, 2.84, 16.865], [9.739, 2.726, 21.845], [3.487, 5.792, 16.133], [1.977, 5.161, 11.848]]}, "structure_after_r2SCAN": {"cell_angstrom": [10.5, 10.5, 30.0], "elements": "O O O O O O O O O O Si O O Si O Si O Si Si Si O O Si O Si Si O O O O O O O O O Si Si Si Si O O O O Si Si Si Si O O O O O O Si O Si Si Si O Si Si O O O Si O O O O O O O O O Hf O O Hf O O O O Hf Hf O Hf Hf O O O O O O O Hf Hf Hf O O O Hf O O O O Hf O O O O O Hf Hf O O O O Hf O O O Hf Hf O O Hf Hf O O O Hf O Hf O O Hf Hf O Hf O Hf O O O O O O O O O O Te O Te Te O Sn O O O Te O Sn Sn O O Sn O", "tags": "111111010110011001101100110001111110100000001100101011010100010101000000212212122222111121121111122112211112221212222211212122112222211111212211111111111111111111111111", "positions_angstrom": [[1.176, 9.436, 18.252], [3.88, 6.702, 12.726], [9.556, 9.792, 11.008], [1.256, 0.469, 10.124], [9.932, 4.394, 10.58], [9.717, 2.364, 14.072], [4.453, 9.65, 6.89], [7.806, 0.33, 14.143], [8.537, 1.467, 6.441], [8.708, 6.629, 11.213], [3.354, 5.489, 11.762], [7.376, 3.233, 5.128], [0.946, 4.693, 7.13], [3.355, 2.777, 12.845], [5.781, 0.079, 10.693], [6.876, 3.673, 9.051], [5.668, 2.308, 6.653], [7.221, 9.288, 14.162], [1.575, 2.026, 10.393], [7.638, 4.477, 6.169], [7.425, 4.736, 10.081], [6.966, 2.115, 9.534], [7.037, 1.801, 5.913], [3.736, 7.984, 8.948], [9.423, 0.836, 14.414], [10.346, 10.24, 9.68], [4.227, 7.091, 6.542], [0.634, 2.072, 6.721], [2.06, 8.692, 7.023], [0.077, 7.769, 12.739], [4.024, 4.121, 12.304], [3.903, 5.757, 10.27], [8.294, 8.573, 13.123], [0.757, 2.694, 11.584], [5.402, 4.145, 14.69], [10.15, 5.696, 7.153], [6.135, 5.605, 14.858], [1.544, 3.213, 7.459], [5.978, 0.838, 9.3], [6.539, 0.26, 5.536], [0.088, 8.867, 8.855], [5.784, 6.479, 8.518], [7.687, 3.846, 7.667], [4.573, 2.698, 7.779], [4.756, 8.043, 12.391], [4.777, 6.977, 9.686], [0.469, 8.68, 7.273], [9.09, 5.178, 6.028], [5.479, 7.716, 10.957], [5.279, 3.87, 8.693], [3.521, 9.124, 12.141], [10.352, 9.984, 6.498], [3.043, 1.911, 11.264], [9.775, 9.133, 12.507], [9.738, 0.863, 8.628], [0.433, 4.282, 11.801], [5.798, 6.813, 6.911], [8.873, 5.497, 10.118], [4.536, 1.378, 8.735], [9.944, 0.983, 7.027], [3.575, 8.362, 7.36], [7.089, 6.024, 13.639], [6.461, 5.6, 6.082], [2.123, 2.897, 13.798], [6.073, 9.755, 6.753], [4.505, 1.672, 13.237], [9.519, 5.755, 8.647], [6.605, 8.215, 6.601], [3.15, 3.108, 7.118], [6.627, 10.364, 8.168], [1.504, 2.949, 9.047], [10.481, 7.232, 6.756], [4.122, 1.465, 22.809], [5.984, 5.524, 21.039], [0.619, 8.186, 24.199], [0.617, 9.44, 22.616], [4.108, 2.042, 15.883], [5.868, 5.601, 23.098], [4.903, 6.618, 15.169], [0.622, 6.714, 22.811], [5.868, 4.226, 24.569], [7.615, 9.442, 22.616], [9.369, 5.603, 23.099], [4.121, 2.934, 24.2], [9.393, 6.338, 15.217], [0.302, 2.359, 20.658], [9.772, 1.801, 17.62], [2.401, 2.566, 20.647], [7.618, 6.717, 22.809], [0.89, 1.517, 18.8], [5.326, 6.399, 18.711], [0.622, 4.188, 22.619], [8.317, 0.489, 18.014], [7.7, 8.062, 18.49], [5.582, 4.397, 18.383], [0.804, 9.623, 20.305], [0.595, 3.624, 14.989], [2.371, 1.786, 24.626], [2.368, 4.227, 24.577], [0.828, 6.513, 18.141], [7.961, 3.78, 20.54], [9.364, 1.788, 24.626], [2.371, 7.038, 24.627], [6.13, 3.098, 19.946], [5.644, 8.028, 20.728], [4.356, 2.526, 20.852], [6.931, 5.476, 16.304], [5.868, 9.478, 24.574], [7.619, 1.47, 22.8], [4.119, 6.716, 22.807], [5.392, 0.709, 20.968], [9.366, 0.352, 23.1], [4.353, 9.532, 20.442], [5.868, 7.035, 24.626], [9.369, 7.038, 24.625], [4.125, 9.441, 22.614], [4.116, 4.189, 22.618], [2.368, 0.352, 23.099], [2.523, 10.469, 20.979], [9.967, 0.433, 20.836], [0.618, 1.464, 22.816], [4.137, 6.408, 20.366], [4.12, 8.186, 24.198], [7.516, 5.106, 18.85], [2.369, 9.479, 24.568], [7.619, 2.936, 24.195], [2.294, 3.247, 18.478], [9.124, 2.85, 19.191], [7.619, 4.194, 22.613], [5.874, 1.785, 24.623], [7.618, 8.186, 24.2], [9.367, 4.229, 24.57], [5.871, 0.349, 23.098], [2.291, 5.818, 21.042], [3.665, 4.543, 17.254], [0.517, 6.078, 20.182], [7.164, 6.89, 19.964], [10.206, 4.746, 13.163], [0.619, 2.937, 24.203], [3.929, 4.286, 19.646], [2.37, 5.599, 23.103], [9.364, 9.479, 24.571], [9.078, 5.632, 20.841], [3.082, 8.052, 19.928], [0.82, 4.189, 19.402], [5.809, 0.34, 16.344], [6.364, 2.994, 17.107], [3.892, 1.762, 18.574], [10.28, 10.347, 13.425], [5.76, 8.949, 13.361], [1.638, 5.349, 15.101], [8.762, 5.575, 16.853], [2.667, 7.791, 16.551], [5.93, 2.391, 15.418], [4.052, 0.453, 17.175], [-0.12, 7.926, 20.279], [9.042, 6.471, 13.216], [5.128, 9.8, 18.45], [7.262, 8.699, 15.646], [9.884, 0.611, 15.926], [0.861, 8.065, 17.065], [9.302, 3.814, 16.373], [4.274, 0.344, 11.842], [7.066, 9.618, 17.481], [1.214, 2.909, 16.722], [9.268, 2.865, 21.683], [3.239, 5.96, 15.978], [1.775, 5.196, 11.646]]}, "run_times": ["melt and quench of 2 cells with the learned potential PET-MAD, 64 runs (168 atoms): 2,907 to 5,144 s each on 4 vCPUs (AMD EPYC).", "r²SCAN relaxation, 128 runs (168 atoms): 144 to 926 s each on 16 vCPUs (AMD EPYC, Intel Xeon).", "HSE06 single point, 4 runs (168 atoms): 432 to 620 s each on 16 vCPUs (AMD EPYC)."]}